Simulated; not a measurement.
{"formula": "NdSbTe", "space_group": "P4/nmm", "property": "phonon spectrum", "method": {"name": "harmonic phonons by finite displacements in r²SCAN+rVV10", "program": "Our DFT code for the forces and phonopy 4.13 for the interpolation, with our own scripts for the force constants and sums", "known_error": "In our tests of r²SCAN, 11 of 136 crystals with a measured structure had an imaginary mode, and in 7 crystals whose lowest mode was at 20i to 73i cm⁻¹, VASP's lay within 9 cm⁻¹ of it."}, "notes": ["The force constants are from frozen waves at 8 distinct wavevectors, on a superlattice that is at least 12 Å across.", "The electrons are smeared by 0.15 eV, which weakens any anomaly that comes from the Fermi surface.", "The zone's boundary is listed only where a wave doubles the cell.", "In a metal an imaginary mode can depend on the functional: in our test on a compound without moments, one of about 70i cm⁻¹ in r²SCAN was a real 75 in PBEsol.", "The k-points can move a metal's low modes far: in our tests a denser mesh raised one by half in one metal, and made a large imaginary one real in another.", "The dispersion's lines are in the reciprocal axes of the conventional cell, and run from Γ up to the wave that doubles the primitive cell. A point with * is interpolated, which is least sure for the lowest branches, and can make a real mode imaginary.", "A negative frequency is an imaginary one.", "Our tests of these vibrations against measurement had no crystal with a partly filled 4f shell in the core.", "The values leave out spin–orbit coupling.", "The remaining notes are on the crystal's structure and ground state.", "Nd is calculated as trivalent, with its 4f electrons held in the core, so their moment and levels are left out. Its PAW file is pslibrary's, regenerated with an added f projector that was set by agreement with VASP.", "The ground state's values with spin–orbit coupling are our DFT code's without it, plus the changes that VASP finds in r²SCAN, since our DFT code can't add it with our PAW files that hold 4f electrons in the core."], "caution": "Some of these results are doubtful; see the notes after them.", "values": {"has_imaginary_modes": true, "most_imaginary_frequency_cm-1": -37, "most_imaginary_at": "Z", "highest_frequency_cm-1": 147, "optical_frequencies_at_gamma_cm-1": [-32, -32, 62, 62, 67, 67, 92, 108, 109, 119, 134, 134, 137, 141, 141], "frequencies_at_zone_boundary_cm-1": {"Z": [-37, -37, 34, 34, 47, 47, 62, 66, 71, 71, 92, 109, 134, 134, 137, 140, 140, 140], "A": [66, 66, 78, 78, 82, 82, 83, 83, 98, 98, 116, 116, 129, 129, 139, 139, 145, 145], "M": [67, 67, 73, 73, 83, 83, 90, 90, 94, 94, 113, 113, 129, 129, 137, 137, 146, 146], "R": [72, 72, 92, 92, 94, 94, 110, 110, 113, 113, 123, 123, 133, 133, 140, 140, 145, 145], "X": [74, 74, 93, 93, 94, 94, 110, 110, 111, 111, 123, 123, 130, 130, 142, 142, 144, 144]}, "dispersion_cm-1": {"(ζ, 0, 0)": {"ζ = 0": [-32, -32, 0, 0, 0, 62, 62, 67, 67, 92, 108, 109, 119, 134, 134, 137, 141, 141], "ζ = 1/8*": [20, 30, 37, 41, 46, 71, 71, 73, 75, 93, 107, 111, 118, 133, 135, 138, 139, 143], "ζ = 1/4*": [40, 57, 69, 74, 81, 89, 90, 94, 96, 100, 103, 117, 123, 128, 133, 134, 144, 145], "ζ = 3/8*": [59, 80, 83, 85, 90, 96, 99, 108, 114, 114, 116, 121, 126, 129, 134, 137, 145, 148], "ζ = 1/2": [74, 74, 93, 93, 94, 94, 110, 110, 111, 111, 123, 123, 130, 130, 142, 142, 144, 144]}, "(ζ, ζ, 0)": {"ζ = 0": [-32, -32, 0, 0, 0, 62, 62, 67, 67, 92, 108, 109, 119, 134, 134, 137, 141, 141], "ζ = 1/8*": [27, 27, 54, 60, 62, 65, 79, 86, 88, 94, 106, 112, 119, 133, 135, 137, 140, 142], "ζ = 1/4": [49, 52, 70, 78, 92, 94, 96, 99, 100, 112, 119, 123, 124, 132, 135, 136, 136, 144], "ζ = 3/8*": [62, 70, 73, 87, 87, 90, 95, 99, 100, 102, 113, 119, 128, 131, 136, 137, 140, 145], "ζ = 1/2": [67, 67, 73, 73, 83, 83, 90, 90, 94, 94, 113, 113, 129, 129, 137, 137, 146, 146]}, "(0, 0, ζ)": {"ζ = 0": [-32, -32, 0, 0, 0, 62, 62, 67, 67, 92, 108, 109, 119, 134, 134, 137, 141, 141], "ζ = 1/8*": [-33, -33, 11, 11, 17, 60, 60, 68, 68, 92, 100, 110, 124, 134, 134, 137, 141, 141], "ζ = 1/4*": [-35, -35, 22, 22, 34, 56, 56, 70, 70, 89, 92, 109, 131, 134, 134, 139, 141, 141], "ζ = 3/8*": [-37, -37, 30, 30, 50, 50, 50, 71, 71, 77, 92, 109, 134, 134, 136, 140, 140, 140], "ζ = 1/2": [-37, -37, 34, 34, 47, 47, 62, 66, 71, 71, 92, 109, 134, 134, 137, 140, 140, 140]}}, "density_of_states": {"bin_width_cm-1": 10, "percent_of_modes": [0, 0, 1, 1, 2, 3, 5, 9, 9, 14, 9, 10, 10, 16, 10], "percent_imaginary": 0.3}, "mean_frequency_cm-1": null, "zero_point_energy_meV_per_atom": null, "vibrational_entropy_J_per_K_mol_atoms": null, "isochoric_heat_capacity_J_per_K_mol_atoms": null}, "structure": {"origin_choice": 2, "cell": {"a": 4.32, "c": 9.549}, "sites": [["Nd", "2c", 0.25, 0.25, 0.2757], ["Sb", "2a", 0.75, 0.25, 0], ["Te", "2c", 0.25, 0.25, 0.6234]], "relaxed_in": "r²SCAN+rVV10", "starting_structure": "a calculated one from the Materials Project"}, "measured": ["The measured heat capacity is about 24.67 J/(K·mol of atoms), near room temperature, by relaxation calorimetry (Regmi et al., arXiv:2210.00163, 2022).", "A measured heat capacity is at constant pressure, and so tends to lie above one at constant volume. It also includes any share of the spins and of the conduction electrons."], "ground_state": {"method": "r²SCAN+rVV10", "program": "our DFT code", "energy_above_hull_meV_per_atom": 0, "magnetic_order_without_4f_moments": "none"}, "notes_on_the_results": {"notes": ["The imaginary modes weren't calculated again with more k-points, although too few can make one where the bands are steep.", "There are imaginary modes at 2 of the 8 wavevectors that were calculated. The lowest calculated mode is 37i cm⁻¹ at Z. It has 75% of its kinetic energy on Sb and 16% on Nd, and moves the atoms mostly perpendicular to c. Sb moves furthest. So the crystal, as calculated, would distort at 0 K, unless zero-point motion prevents it. Heat can make such a structure stable, which harmonic phonons can't show.", "The sums over the modes don't count as values, since they need every mode to be real. With every imaginary mode, which is 0.3% of all, taken as a real one of the same size, the sums over the zone give a mean frequency of 105 cm⁻¹, a zero-point energy of 19.5 meV per atom, and at 298 K an entropy of 43.4 and a heat capacity of 24.4 J/(K·mol of atoms).", "It's calculated as a metal, without LO–TO splitting, so if the real crystal has a gap, the top of each band of modes may be too low."]}, "run_times": {"this_property": ["Our DFT code, r²SCAN+rVV10 single point (6 atoms, 512 k-points): 36 s on 4 vCPUs (Intel Xeon).", "Our DFT code, r²SCAN+rVV10 single point, 25 runs: from 37 s (6 atoms, 512 k-points) to 4.0 min (24 atoms, 128 k-points) on 16 vCPUs, summing to 44 min.", "phonopy, phonon spectrum and thermal properties from given force constants (6 atoms): 2 s on 4 vCPUs (AMD EPYC).", "phonopy, phonon density of states from given force constants (6 atoms): 1 s on 4 vCPUs (AMD EPYC).", "phonopy, phonon dispersion from given force constants (6 atoms): 2 s on 4 vCPUs (AMD EPYC).", "Together these used 12 vCPU-hours."]}}